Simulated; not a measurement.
{"formula": "TiSe2", "space_group": "R-3m", "property": "relaxed structure and formation energy", "method": {"name": "r²SCAN+rVV10", "program": "dft", "known_error": "On layered crystals in our tests, it missed measured formation enthalpies by 0.08 eV per atom and volumes by 1.9% on average. Its competing phases and elements may have used any of our builds. Put on one zero, their energies agreed within 0.13 meV per atom in nine of ten, but about one magnetic run in fifty ended in another state."}, "notes": ["A learned potential took the relaxation's first steps, and DFT finished it. No distortion of lower symmetry was looked for, except any that an order of spins or orbitals brings, so the crystal may be unstable against one.", "The hull is built from a list of measured and predicted phases of these elements, in the same method. Most of those were relaxed by a learned potential and then loosely by DFT, which in a few left the potential's cell as it was.", "In our tests the cohesive energies of 22 transition metals missed by 0.4 eV per atom on average, and a compound carries its elements' errors in proportion.", "The states at the Fermi level are averaged over about 0.1 eV.", "The formation energy is relative to ω-Ti (lower in r²SCAN+rVV10 than its usual form) and trigonal Se."], "structure": {"cell": {"a": 3.541, "c": 18.835}, "sites": [["Ti", "3a", 0, 0, 0], ["Se", "6c", 0, 0, 0.2524]], "relaxed_in": "r²SCAN+rVV10", "before_relaxation": {"source": "a calculated one from the Open Quantum Materials Database", "space_group": "R-3m", "cell": {"a": 3.51, "c": 19.442}, "sites": [["Ti", "3a", 0, 0, 0], ["Se", "6c", 0, 0, 0.2532]]}}, "values": {"formation_energy_eV_per_atom": -1.294, "energy_above_hull_meV_per_atom": 11, "cohesive_energy_eV_per_atom": 4.73, "band_gap_eV": 0.0, "states_at_fermi_level_per_eV_per_atom": 0.18, "unenhanced_sommerfeld_coefficient_mJ_per_K2_per_mol_of_atoms": 0.43, "density_g_per_cm3": 5.01, "volume_Å3_per_atom": 22.72, "magnetic_order": "none", "dimensions_of_bonding": 2, "is_polar": false, "nearest_neighbours_Å": {"Ti–Se": 2.55}, "neighbours": {"Ti": "6 Se at 2.55 Å [TiSe₆ octahedron]", "Se": "3 Ti at 2.55 Å"}, "shortest_distances_of_other_pairs_Å": {"Ti–Ti": 3.54}, "lowest_mixture_of_other_formulas": [{"formula": "Ti13Se24", "space_group": "P-1", "share_of_atoms": 0.822, "formation_energy_eV_per_atom": -1.328, "structure_is_by_analogy": true}, {"formula": "TiSe3", "space_group": "P2_1/m", "share_of_atoms": 0.178, "formation_energy_eV_per_atom": -0.967, "structure_is_by_analogy": true}], "energy_above_that_mixture_meV_per_atom": -30}, "measured": ["Measured on TiSe2 (P-3m1): band gap 0.07 eV.", "Measured on TiSe2 (1T, normal state (1x1x1), P-3m1): band gap 0.08 eV (300 K, ARPES).", "Measured on TiSe2 (P-3m1): cohesive energy 4.49 eV per atom (heats of formation).", "Measured on TiSe2 (hexagonal, P-3m1): density 5.26 g/cm³.", "Measured on TiSe2 (P-3m1): volume 21.60 Å³/atom (diffraction).", "Measured on TiSe2 (P-3m1): volume 21.80 Å³/atom (diffraction)."], "notes_on_the_results": {"notes": ["Through its 6 Se, Ti shares edges with 6 Ti.", "The strongest bonds, judged by their lengths, form layers, and the shortest contact between those is Se–Se at 3.82 Å.", "The crystal lies 11 meV per atom above another structure of this formula, in space group P-3m1. That structure has a formation energy of −1.305 eV per atom and 22.1 Å³ per atom, and is listed with 9 atoms in its primitive cell. On its own mesh of k-points, that structure's gap is zero in r²SCAN+rVV10.", "No lower state came from starting with parallel spins.", "It has no gap, as the valence and conduction bands overlap, by at least 0.43 eV."]}, "run_times": {"relaxation_and_ground_state": ["The learned potential PET-MAD, first guess at the structure, which DFT may not use (3 atoms): 16 s on 4 vCPUs (AMD EPYC).", "r²SCAN+rVV10 single point, 4 runs (3 atoms): from 7 s (500 k-points, light settings) to 8 s (500 k-points, spin-polarised, light settings) on 4 vCPUs (AMD EPYC), summing to 31 s.", "r²SCAN+rVV10 relaxation (3 atoms, 578 k-points, 6 steps): 15 s on 4 vCPUs (AMD EPYC).", "r²SCAN+rVV10 relaxation (3 atoms, 4,000 k-points, 6 steps): 14 s on 16 vCPUs (AMD EPYC).", "r²SCAN+rVV10 single point with band energies, 2 runs (3 atoms, 784 k-points): 7 s (bands at 8 k-points) and 15 s (bands at 319 k-points) on 4 vCPUs (AMD EPYC).", "r²SCAN+rVV10 single point with band energies (3 atoms, 784 k-points, bands at 1,258 k-points): 9 s on 16 vCPUs (AMD EPYC).", "Together these used 12 vCPU-minutes."]}}